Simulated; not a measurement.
{"formula": "K2PaTe3O12", "space_group": "R-3m", "property": "Bader charges", "method": {"name": "r²SCAN, with Bader's analysis of the density", "program": "our DFT code", "known_error": "In our tests on over 100 crystals, our DFT code's and VASP's mean charges of an element differed by 0.01 e in the median, and by about 0.3 e at most, in perchlorates, where our DFT code's match a calculation with all the electrons."}, "notes": ["A Bader charge is not an oxidation state: in a salt it's usually smaller, and in an alloy it also counts how the atoms share the space.", "Our own script averages the atoms' charges, and gives any maximum of the density on a bond between two like atoms of a non-metal or metalloid to those atoms.", "Electrons between the atoms, as in an electride, count as an atom's unless the density has a maximum there.", "The values leave out spin–orbit coupling.", "The remaining notes are on the crystal's structure and ground state.", "Few compounds of Pa have been made, so a missing competing phase is likelier than usual."], "caution": "The crystal's structure or ground state is in some doubt; see the notes after the results.", "structure": {"cell": {"a": 7.345, "c": 19.068}, "sites": [["K", "6c", 0, 0, 0.3969], ["Pa", "3a", 0, 0, 0], ["Te", "9d", 0.5, 0, 0.5], ["O", "18h", 0.1316, 0.8684, 0.1831], ["O", "18h", 0.1373, 0.8627, 0.9329]], "relaxed_in": "r²SCAN", "starting_structure": "a calculated one from the Alexandria database"}, "values": {"mean_charges_e": {"K": 0.93, "Pa": 3.0, "Te": 3.32, "O": -1.23}, "mean_basin_volumes_Å3": {"K": 24.3, "Pa": 15.9, "Te": 9.1, "O": 16.4}}, "ground_state": {"method": "r²SCAN", "program": "our DFT code", "energy_above_hull_meV_per_atom": 41, "magnetic_order": "none"}, "notes_on_the_results": {"notes": ["The basins leave out 3% of the cell, where the density is under 0.001 electrons per bohr³.", "The remaining notes are on the crystal's structure and ground state.", "The crystal lies 41 meV per atom above another structure of this formula, one built by analogy with a form of K₂ThTe₃O₁₂, in space group P2_1/m.", "The ground state's Fermi level lies about 0.7 eV above a gap of about 1.9 eV, with 1 electron between them for every 18 atoms.", "By the formula's charges, its Te has a partly filled s shell, so in the real crystal those ions may split into two valences and open a gap. In our tests BaBiO₃, SrBiO₃ and BiO₂ were metals with one Bi site, but had gaps in lower forms with two."]}, "run_times": {"this_property": ["Our DFT code, r²SCAN single point with Bader charges (18 atoms, 7×7×7 k-mesh): 8 s on 16 vCPUs (AMD EPYC)."]}}